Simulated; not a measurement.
{"film": "Co", "face": "Co(0001)", "precursor": "Co2(CO)8", "co_reactants": ["(CH3)2NNH2"], "about": "A calculated cycle of thermal atomic layer deposition (ALD), in growth on one face of the film itself, so it says nothing of nucleation on another material. Its values are calculated, and use a measurement only where they say so. The precursor and the process may never have been tried, and volatility wasn't calculated. * marks an adsorbed species, (g) a gas and (s) a solid. Formulas show which atoms are joined, and no multiple bonds.", "caveat": "In rev-vdW-DF2's tests of this slab with Cl, CO and an adatom, a finer k-mesh than the energies' moved an energy of adsorption by up to 0.02 eV (1.2%), a wider cell (where the site was the same) by 0.01 eV (0.7%), and more held layers by 0.02 eV (0.9%), where the percentages are of those energies' mean size. r²SCAN+rVV10 makes the clean slab a stronger magnet than rev-vdW-DF2 does (1.80 μB an atom against 1.67), and can stand apart on it: counted from CH₄ and H₂, it puts a C atom 0.67 eV higher, against at most 0.13 on the pure metals without spin.", "series": ["Thermal ALD on Co(0001) with (CH3)2NNH2, in which the metal's precursor changes", "Thermal ALD on Co(0001) from Co2(CO)8, in which the co-reactant changes", "Thermal ALD from Co2(CO)8 and (CH3)2NNH2, in which the film or its face changes"], "conditions": "Co2(CO)8 at 10 Pa for 2 s, then (CH3)2NNH2 at 100 Pa for 10 s, each followed by 5 s in vacuum. Single Co(CO)4 units are in equilibrium with larger molecules, which are taken to land as such units with no barrier.", "method": {"slab": "The slab was cut from the crystal at rev-vdW-DF2's lattice (a = 2.478, c = 4.003 Å), and is 6.0 Å thick, with its lowest 50% of atoms held. It's a magnet in rev-vdW-DF2, with up to 1.7 μB on an atom, and the learned potentials that proposed its structures take no spin.", "dft": "Plane-wave PAW DFT in our DFT code. Each adsorbed fragment and each step was calculated alone on a slab about 11 to 14 Å wide. Learned potentials proposed poses and paths, and rev-vdW-DF2 gave the structures and the adsorbates' harmonic vibrations. r²SCAN+rVV10, optB88-vdW and RPBE are single points on those. optB88-vdW is close kin to rev-vdW-DF2, so their agreement shows little. RPBE has no dispersion, and can leave a molecule unbound on those structures, which acts as a false barrier to its landing, so its kinetics means little for bulky precursors.", "network": "The steps were listed by rule: the loss of each ligand, the scissions of small fragments, chosen transfers of H and of ligands, and the ways to volatile products. A step outside that list may be faster. A metal complex or silane that any of our cycles doses is taken only in the pose in which it lands, even where a step makes it on the face. Some have a form that is lower by 0.2 to about 2 eV, so such a step can be far too slow. A larger ligand breaks down only by the one or two routes that a rough search with the learned potential PET-MAD found easiest, and takes H in one order. That choice matters: for one Ru precursor, adding other cycles' carbon fragments cut the growth 7 to 600 times, and the precursor's own deposition thousands of times.", "rates": "Harmonic transition-state theory, on the adsorbates' own modes less a saddle's lowest, with those under 50 cm⁻¹ raised to that, and ideal gases with their full entropy. There's no tunnelling, and equivalent paths count once. Diffusion and a molecule's landing in its adsorbed state are assumed to have no barrier. An atom joins or leaves a solid, with no barrier, as a bare adatom. On a flat face a lone one usually lies well above the solid, so the last ligand may leave more easily at a real step or island. A metal atom can also do so with one of the face's O, as at a kink, and in a further run with one halogen. Either can give etching, which may or may not be real. Where DFT's layers of a compound film's own elements, or of Al or Zn, gather into islands, atoms also pass straight between those and the solids, which can speed etching as well as growth, though a step's values are a lone adatom's. Other atoms first have to leave theirs.", "simulation": "Our own mean-field rate equations, with 15 sites a nm² and nothing fitted to measurements, ran from the clean face for up to 100 cycles. Residues can go on building up for thousands, so even a growth that isn't marked as still changing may later fall, or stop. By-products never return, one with a metal, Si or B but no C or H leaves no faster than its vapour pressure in that functional allows (where it isn't also a reactant, and the calculated solids and 100 Pa of O2 can make it up; RPBE's is often many powers of ten above the others', and can give false etching), and the face keeps its structure. In a cycle, residues stay on top and block the face, and a solid that their chemical potentials favour is only noted. The precursor was also run by itself, on the steps that all its cycles on this face share, and once more with its metal's carbides, nitrides, oxides and phosphides free to grow and one atomic layer of the film within reach. Any carbon of its own can also become graphite, with no barrier, in a third such run, and in no other. In those three its own O, and its N except on a nitride, are crowded as its other fragments are. No other solid has a surface of its own, so the model can miss the growth of an oxide that ends a real window. The cycles ended sooner only where they repeated exactly, or were very slow to integrate. Any others are marked as still changing if their deposit varied by over 5% plus 0.005 atoms a nm² in the last 30, unless they swing. A swing's mean can depend on the time steps. Bare foreign adatoms that are under 1e-20 a site name no solid, unless the face also holds islands of them, or bare carbon chains.", "crowding": "A fragment's binding weakens as in DFT's layers of it, or of one with the same two or more atoms other than H, and steeply beyond the densest, which a small cell can make too sharp for a large ligand. Any other, and NH3, is raised by the layer's spreading pressure times its van der Waals footprint, and if it's volatile by at most its binding. Any attraction in DFT's layers is left out, unless single atoms gather into islands. A gas with a calculated vapour pressure counts as volatile above 1e-4 Pa, a sharp switch that can itself start or stop the growth. Only this cycle's own layers lend their curves, so another cycle on this face may crowd the same fragment differently. A molecule that may lie on top of the layer takes almost no room, so one that evaporates slowly can pile up past a layer. A metal complex's saddle is raised as its reactants are, and any other by the mean of its two sides. There are no hydrogen bonds between unlike species, so NH3 and H2O are hindered too much. In 5678 of our rev-vdW-DF2 calculations of a fragment or a saddle in a layer of another, made after this rule was chosen, the mean rise was 0.52 eV, and 0.80 eV by this rule, whose mean error was 0.50 eV (77% of the rises' mean size). 40% of those layers were of O, CO, Cl or F, and 75% on pure metals. A full layer can jam, since a step's products need their whole size in it, which can give a false lack of growth. Growth can be very sensitive to those sizes: making one residue 7% smaller cut one cycle's a hundredfold, and giving fragments that differ only in H their own sizes, in place of one, moved some onsets by over 200 K, in several functionals alike. The model also assumes that H crowds only H, that bare metal atoms crowd only each other, that a co-reactant's own O, N, halogen, Si, B, Al or Zn species crowd only each other (but for O beside a halide or oxide precursor), and that all the rest crowd each other. In DFT's layers those groups do crowd each other. The assumption stands in for a real layer's defects and for reactions on top of it, so the groups' amounts can add up to more than a real face holds. One further run has a single group. Where a layer was calculated in two cells, and its lone fragment binds more strongly in the wider one than in the narrower, that gain is left out, as is any smaller repulsion."}, "checks_against_measurements": ["This model missed our pass mark against published processes (70% of each outcome right, and temperatures within 50 K, better than guessing their median and 75% in order). So did an earlier version, whose cases guided its changes. It ran at its own doses, on flat faces, and is fitted to no case, but wasn't built blind to any. Growth counted, self-limited or not, at any temperature that the paper tried, unless one foreign solid stayed favoured. The figures are rev-vdW-DF2's. Its new cases are too few for a pass. Of 6 processes that grew the metal, it grew it in 3, but all of those are just old cases with one more dose. In 6 that grew an oxide or a nitride, it grew no metal, but nothing else either. For 7 precursors, its temperatures of decomposition were a mean 219 K from the published ones (42% of the absolute temperature; +162 K with its sign), or 120 K (23%; +40 K) if their carbon can become graphite, against 85 K for guessing their median. Many of the published ones are only upper bounds, and one is disputed. On the old cases, which are no test of the changes, it grew the metal in 19 of the 24 that did (RPBE in 4, and rev-vdW-DF2 in 2 if every adsorbate crowds every other), and wrongly in 3 of the 11 that didn't. It was off by 78 K (16%; +58 K) in 18 lowest reported temperatures of growth, against 47 K for guessing, and by 267 K (50%; +255 K) in 8 of decomposition, or 126 K (24%; +37 K) with graphite, against 86 K. Temperatures outside 50 to 650 °C count as those ends, and without graphite 9 of the 15 precursors didn't decompose below 650 °C. Most of the processes that grew the metal burn the ligands of Ru, Rh or Ir, and none confirms the model's growth from a chloride, or of a silicide or an aluminide.", "The model also missed our pass mark on published processes for Co, Cu, Ni, Pt, W and four nitrides, with no silicide or aluminide among them. They were listed beforehand, but the model was then changed after runs on closely related cycles, and a few weren't calculated. In rev-vdW-DF2 it grew the metal in 13 of 15 that did (7 if every adsorbate crowds every other, and 4 in RPBE), though two of those were only a Cu precursor's own decomposition. The count stayed at 13 until more of nitrogen's steps were added, which made it 14, but that came after these results had been seen, so the gain is no test. It grew the metal in just 2 of 12 more that had been set aside as poorer tests. It grew a conducting nitride in 2 of 10 that did, and only from 450 °C. Of 28 that gave an oxide, another nitride or nothing, it wrongly grew the conductor in 11 (4 with that crowding), and nothing in 14. With O₂ or O₃ as the only co-reactant, all 12 processes of Co, Cu, Ni and W really gave oxides, but it gave the metal in 7. It was off by a mean 122 K (23% of the absolute temperature; +89 K with its sign) in 11 lowest reported temperatures of growth, most of all on the nitrides, against 79 K for guessing their median. In 11 temperatures of decomposition, many only bounds and none on Cu or Ni, it was off by 264 K (51%; +264 K), or 135 K (26%; +84 K) with graphite, against 66 K. Those figures count as 650 °C the 2 that didn't grow below that, and the 7 that didn't decompose (1 with graphite).", "Against the tabulated enthalpies of 26 whole reactions of 12 precursors (halides, carbonyls and RuO₄), for each molecule of precursor, the mean absolute error was 1.57 eV (47% of the mean size) in rev-vdW-DF2, 1.59 (47%) in r²SCAN+rVV10, 1.94 (57%) in optB88-vdW and 1.76 (52%) in RPBE. Every one was too far uphill in every method, so the methods' spread doesn't show this error. VASP repeated three of them in all but RPBE, and was a further 0.05 to 0.36 eV uphill (2% to 13% of the error). In rev-vdW-DF2, 93 differences between them of over 0.3 eV (5.1 on average) were 15% off, and 95% had the right sign. So rev-vdW-DF2 missed our pass mark (0.5 eV and 15%). For 3 that burn two precursors' ligands, the mean absolute error was 5.53 eV (8.9% of the mean size) in rev-vdW-DF2, 4.46 (7.1%) in r²SCAN+rVV10, 5.67 (9.1%) in optB88-vdW and 4.88 (7.8%) in RPBE. So rev-vdW-DF2 missed our pass mark (the same).", "Against 15 barriers of small molecules on Ru, Rh, Ir and NiAl, derived from measurements (three are those of functionals that match molecular beams, one of them RPBE), the mean absolute error was 0.41 eV (46% of the mean size) in rev-vdW-DF2, 0.50 (55%) in r²SCAN+rVV10, 0.35 (39%) in optB88-vdW and 0.16 (18%) in RPBE. On average rev-vdW-DF2 put the 7 from the gas 0.56 eV (77%) too low, the 5 splittings on the surface 0.29 eV (31%) too low and the 3 recombinations 0.28 eV (22%) too high. In rev-vdW-DF2, 29 differences between them of over 0.2 eV (0.87 on average) were 58% off, and 86% had the right sign. So rev-vdW-DF2 missed our pass mark (0.2 eV and 25%, with differences under 50% off and 85% right in sign). RPBE met it. Trends between faces are barely tested. No measured case had a halogen, a precursor or a large ligand, or was on Mo or a silicide.", "Against 9 binding energies of H, O and small molecules on Ru, Rh and Ir, derived from measurements, the mean absolute error was 0.33 eV (29% of the mean size) in rev-vdW-DF2, 0.49 (43%) in r²SCAN+rVV10, 0.33 (29%) in optB88-vdW and 0.29 (25%) in RPBE. In rev-vdW-DF2, all of them were too strong. RPBE's error is mostly that of NH₃ and two alkanes, which it binds too weakly or not at all. In rev-vdW-DF2, 7 differences between them of over 0.2 eV (0.61 on average) were 25% off, and 100% had the right sign. So rev-vdW-DF2 missed our pass mark (0.2 eV and 25%, with differences under 50% off and 85% right in sign). Trends between faces are barely tested. No measured case had a halogen, a precursor or a large ligand, or was on Mo or a compound."], "this_network": {"fragments": 65, "steps": {"with a saddle": 110, "with no saddle on their lowest proposed path": 2, "with an estimated top": 1, "left out for want of a value": 1}, "layers": 16, "left_out": ["CH3NH2* → CH3* + NH2*"]}, "how_steps_are_given": "Each functional's list is the reaction energy and the barrier (electronic, in eV), and log10 of the rate constant per second at 200, 300 and 400 °C. All are for the bare face, and count from reactants that lie apart, so crowding changes them. A rate is the constant times each reactant's coverage, and a landing's is for one site at its dose's pressure. The bonds and the prefactor are rev-vdW-DF2's, and the prefactor goes with the electronic barrier at 300 °C. The lists of fastest steps rank only scissions, chosen transfers and desorption, and not additions or most other reverse steps, which may be faster.", "cycle": {"simulation": "rev-vdW-DF2's at 50 °C", "outcome": "unlimited growth, with solid C favoured", "its last cycle's balance for each Co atom, to two figures, without traces but with side reactions, which an endless supply of gas can make huge": "0.5 Co2(CO)8(g) → Co(s) + 4 CO(g)", "route": "One closed route along that cycle's net flows, for one unit of Co. Others run beside it, so its net reaction needn't be the balance. On balance this route takes up no (CH3)2NNH2.", "net": {"reaction": "1/2 Co2(CO)8(g) → Co(s) + 4 CO(g)", "electronic energy, and free energy at 200, 300 and 400 °C with each gas at 1 bar, in eV": {"rev-vdW-DF2": [3.22, 0.56, 0.05, -0.44], "r²SCAN+rVV10": [3.19, 0.53, 0.03, -0.47], "optB88-vdW": [3.13, 0.47, -0.04, -0.53], "RPBE": [2.66, 0.0, -0.51, -1.01]}, "agreement": "The functionals disagree on the sign at 300 °C, where they differ by up to 0.56 eV, or 356% of its mean size.", "by_other_methods": {"about": "Enthalpy at 298 K, partly from measurement. The gases and the solid's free atoms are in each method, in Gaussians, with rev-vdW-DF2's vibrations. The atoms condense by their elements' measured enthalpies of sublimation (CRC Handbook, 2000), and a compound forms from its elements in rev-vdW-DF2. It has no spin–orbit coupling, whose lowering of a heavy atom would put deposition further downhill. No rate or simulation uses it. Against the tabulated enthalpies of 12 reductions of gaseous halides and oxides by H₂, the mean absolute error was 0.46 eV (20% of the mean size) in ωB97M-V, 0.55 (23%) in ωB97M(2) and 0.35 (15%) in CCSD(T). So ωB97M-V missed our pass mark (0.5 eV and 15%). On the 26 reactions by which the slabs' methods were checked, the mean absolute error was 0.72 eV (21% of the mean size) in ωB97M-V, 0.85 (25%) in ωB97M(2) and 0.32 (9.4%) in CCSD(T). On the 3 that burn ligands, the mean absolute error was 1.68 eV (2.7% of the mean size) in ωB97M-V, 1.68 (2.7%) in ωB97M(2) and 0.32 (2.1%) in CCSD(T) (on the 1 that gave a value). No scored case had Rh or Ir. The double hybrid ωB97M(2) can break down on Ni and Co complexes: it gives 4.0 eV for Ni(CO)4 → Ni + 4 CO, over twice CCSD(T)'s 1.9. No scored case had Co.", "enthalpy_at_25_°C_eV": {"ωB97M-V": 0.33, "ωB97M(2)": 4.22}}}, "doses": [{"dose": "Co2(CO)8", "sum": "1/2 Co2(CO)8(g) → Co(s) + 4 CO(g)", "steps": [{"step": "Co2(CO)8(g) → 2 Co(CO)4*", "times": "1/2", "rev-vdW-DF2": [-5.56, 0.0, 3.6, 2.5, 0.4], "r²SCAN+rVV10": [-5.48, 0.0, 2.9, 0.5, -1.3], "optB88-vdW": [-5.08, 0.0, 3.5, 2.0, -0.1], "RPBE": [-1.24, 0.0, -2.9, -4.4, -5.5]}, {"step": "Co(CO)4* → Co(CO)3* + CO*", "note": "In DFT further bonds parted beyond its top.", "rev-vdW-DF2": [-0.08, 10.7, 11.2, 11.5], "r²SCAN+rVV10": [-0.14, 0.13, 11.9, 12.2, 12.3], "optB88-vdW": [-0.14, 0.21, 11.0, 11.4, 11.7], "RPBE": [-0.46, 0.06, 12.6, 12.8, 12.9], "bonds_at_the_saddle": "Co–O 2.48 Å", "log10_prefactor": 13.3}, {"step": "Co(CO)3* → Co(CO)2* + CO*", "rev-vdW-DF2": [-0.14, 0.1, 11.4, 11.6, 11.7], "r²SCAN+rVV10": [0.16, 0.31, 9.2, 9.8, 10.2], "optB88-vdW": [-0.13, 0.18, 10.6, 10.9, 11.1], "RPBE": [-0.21, 0.3, 9.3, 9.9, 10.2], "bonds_at_the_saddle": "Co–O 2.38 Å", "log10_prefactor": 12.5}, {"step": "Co(CO)2* → Co(CO)* + CO*", "rev-vdW-DF2": [0.17, 0.28, 10.3, 10.8, 11.2], "r²SCAN+rVV10": [0.16, 0.21, 11.1, 11.4, 11.7], "optB88-vdW": [0.18, 0.29, 10.2, 10.7, 11.1], "RPBE": [0.16, 0.26, 10.4, 10.9, 11.3], "bonds_at_the_saddle": "Co–O 3.15 Å", "log10_prefactor": 13.2}, {"step": "Co(CO)* → Co* + CO*", "rev-vdW-DF2": [-0.07, 0.08, 11.8, 12.0, 12.1], "r²SCAN+rVV10": [-0.07, 0.04, 12.2, 12.3, 12.4], "optB88-vdW": [-0.1, 0.05, 12.1, 12.2, 12.3], "RPBE": [-0.18, 0.0, 13.0, 12.9, 12.9], "bonds_at_the_saddle": "Co–O 2.92 Å", "log10_prefactor": 12.7}, {"step": "CO* → CO(g)", "times": "4", "rev-vdW-DF2": [1.79, 1.79, -2.8, 0.4, 2.6], "r²SCAN+rVV10": [1.69, 1.69, -1.8, 1.2, 3.3], "optB88-vdW": [1.71, 1.71, -2.0, 1.0, 3.2], "RPBE": [1.22, 1.22, 3.2, 5.3, 6.8], "log10_prefactor": 16.1}, {"step": "Co* → Co(s)", "reaction_energy_eV": {"rev-vdW-DF2": -1.03, "r²SCAN+rVV10": -0.95, "optB88-vdW": -0.98, "RPBE": -0.94}}]}]}, "competing_reactions": {"fastest_steps_of_each_reactant_and_ligand": {"Co(CO)4*": [{"step": "Co(CO)4* → Co(CO)3* + CO*", "values": "as above"}, {"step": "Co(CO)4* → Co(CO)4(g)", "rev-vdW-DF2": [3.64, 3.64, -18.9, -12.1, -7.3], "r²SCAN+rVV10": [3.48, 3.48, -17.2, -10.7, -6.2], "optB88-vdW": [3.37, 3.37, -16.0, -9.7, -5.3], "RPBE": [1.08, 1.08, 8.4, 10.4, 11.8], "log10_prefactor": 19.9}], "(CH3)2NNH2*": [{"step": "(CH3)2NNH2* → CH3N(CH2)NH2* + H*", "rev-vdW-DF2": [-0.16, 0.79, 5.8, 7.0, 7.9], "r²SCAN+rVV10": [-0.15, 0.89, 4.7, 6.1, 7.1], "optB88-vdW": [-0.04, 0.89, 4.7, 6.1, 7.1], "RPBE": [0.13, 1.0, 3.5, 5.2, 6.3], "bonds_at_the_saddle": "C–H 1.50 Å", "log10_prefactor": 13.9}, {"step": "(CH3)2NNH2* → (CH3)2NNH2(g)", "rev-vdW-DF2": [1.32, 1.32, 4.5, 6.8, 8.3], "r²SCAN+rVV10": [1.51, 1.51, 2.5, 5.1, 6.9], "optB88-vdW": [1.35, 1.35, 4.2, 6.5, 8.1], "RPBE": [0.09, 0.09, 13.0, 13.1, 13.1], "log10_prefactor": 18.3}], "CO*": [{"step": "CO* → CO(g)", "values": "as above"}, {"step": "CO* → C* + O*", "rev-vdW-DF2": [0.54, 2.28, -11.9, -7.7, -4.8], "r²SCAN+rVV10": [0.79, 2.39, -13.0, -8.7, -5.6], "optB88-vdW": [0.55, 2.31, -12.1, -7.9, -5.0], "RPBE": [0.97, 2.62, -15.5, -10.7, -7.3], "bonds_at_the_saddle": "C–O 1.80 Å", "log10_prefactor": 12.4}]}, "the_precursor_alone": {"about": "One dose and purge of the precursor on the clean face at 400 °C, in rev-vdW-DF2's simulation.", "gases_given_off_less_taken_up_per_nm2": {"CO(g)": 620000, "Co(CO)4(g)": -160000, "Co2(CO)8(g)": -81}, "left_on_each_nm2": {}, "one_of_its_routes": "Co(CO)4(g) → Co(s) + 4 CO(g)", "steps": [{"step": "Co(CO)4(g) → Co(CO)4*", "rev-vdW-DF2": [-3.64, 0.0, 2.8, 3.7, 3.7], "r²SCAN+rVV10": [-3.48, 0.0, 3.7, 3.7, 3.7], "optB88-vdW": [-3.37, 0.0, 3.1, 3.7, 3.7], "RPBE": [-1.08, 0.0, 3.8, 3.7, 3.7]}, {"step": "Co(CO)4* → Co(CO)3* + CO*", "values": "as above"}, {"step": "Co(CO)3* → Co(CO)2* + CO*", "values": "as above"}, {"step": "Co(CO)2* → Co(CO)* + CO*", "values": "as above"}, {"step": "Co(CO)* → Co* + CO*", "values": "as above"}, {"step": "CO* → CO(g)", "times": "4", "values": "as above"}, {"step": "Co* → Co(s)", "values": "as above"}]}, "by_thermodynamics": {"about": "Each reactant's most favourable overall reaction by itself or with the film, whatever its rate, among the calculated solids and this network's gases, by rev-vdW-DF2's free energy at 300 °C.", "Co2(CO)8": {"reaction": "Co(CO)4(g) → Co(s) + 2 C(s) + 2 CO2(g)", "electronic energy, and free energy at 200, 300 and 400 °C with each gas at 1 bar, in eV": {"rev-vdW-DF2": [-2.71, -2.78, -2.8, -2.82], "r²SCAN+rVV10": [-2.86, -2.93, -2.95, -2.97], "optB88-vdW": [-2.55, -2.62, -2.65, -2.67], "RPBE": [-2.08, -2.15, -2.17, -2.19]}, "agreement": "The functionals agree on the sign at 300 °C, where they differ by up to 0.78 eV, or 30% of its mean size."}, "(CH3)2NNH2": {"reaction": "(CH3)2NNH2(g) → N2(g) + 2 CH4(g)", "electronic energy, and free energy at 200, 300 and 400 °C with each gas at 1 bar, in eV": {"rev-vdW-DF2": [-1.71, -3.26, -3.54, -3.81], "r²SCAN+rVV10": [-1.76, -3.32, -3.59, -3.87], "optB88-vdW": [-1.83, -3.38, -3.66, -3.94], "RPBE": [-2.3, -3.86, -4.13, -4.41]}, "agreement": "The functionals agree on the sign at 300 °C, where they differ by up to 0.59 eV, or 16% of its mean size."}}, "decomposition_in_the_gas": {"method": "Single points in Gaussian bases in our DFT code, on PBE0-D3(BJ) structures, for the single steps that a search with the learned potential OrbMol-v2 found likeliest. Saddles have transition-state theory's rates, and bonds that break without one a ceiling, from rejoining at every collision. The rates are for 10 Pa of the vapour in 100 Pa of N2, and are forward ones alone, so less is lost where the products rejoin. Surfaces, chains and routes of several steps aren't counted, and can be far faster. Against 5 measured rates of silanes' and aluminium alkyls' eliminations at high pressure, the rates were off by a mean factor of 18.1 in ωB97M-V, 19.8 in PBE0-D3(BJ) and 86.0 in r²SCAN-D4. As free-energy barriers, in ωB97M-V, 8 differences between them of over 0.2 eV (0.68 on average) were 29% off, and 100% had the right sign. So ωB97M-V missed our pass mark (tenfold, with differences under 50% off and 85% right in sign). No transition metal's rate was checked, nor the slowing at low pressure. These rates aren't in the simulation.", "Co2(CO)8": {"fastest_at_400_°C": "Co(CO)4 → Co(CO)3 + CO", "doubts": ["Some of these results are doubtful; see the notes after them."], "log10 of a ceiling on the calculated channels' forward rate per second at 200, 300 and 400 °C": {"ωB97M-V": [3.9, 5.0, 5.7], "PBE0-D3(BJ)": [2.6, 4.2, 5.1], "r²SCAN-D4": [4.0, 2.8, 4.0], "ωB97M(2)": [-4.2, -0.1, 2.8], "CCSD(T)": [4.8, 3.4, 4.5]}, "note": "The rate also counts the bridged molecule's own channels, which fade as it splits, so it can fall with temperature.", "notes_on_the_results": {"doubts": ["ωB97M-V's energy of Co(CO)4 → Co(CO)3 + CO is 36 kJ/mol below CCSD(T)'s 147 (both electronic), so the main value is unsure.", "The energy of Co(CO)4 → Co(CO)3 + CO by ωB97M(2) lies 40 kJ/mol outside the other functionals' 111 to 160 (all electronic). Either side may be wrong."]}}, "(CH3)2NNH2": {"fastest_at_400_°C": "(CH3)2NNH2 → N(CH3)2 + NH2", "log10 of a ceiling on the calculated channels' forward rate per second at 200, 300 and 400 °C": {"ωB97M-V": [-9.6, -4.9, -1.7], "PBE0-D3(BJ)": [-8.5, -4.0, -1.1], "r²SCAN-D4": [-6.3, -2.5, 0.1], "ωB97M(2)": [-10.2, -5.3, -2.0], "CCSD(T)": [-9.4, -4.7, -1.6]}}}}, "simulated_growth": {"about": "Simulated every 25 °C. Growth is the metal's atoms a nm² in the last cycle, and counts from 0.15. It's unlimited, as in chemical vapour deposition, if it's over 30 or if a dose of the precursor by itself still deposits over a quarter as much after 200 to 1,900 s of it, on the shared steps, which lack any traps or routes that this cycle's add. That deposit may then still be changing, by tenfold or more. What one reactant deposits otherwise is named at about that share, and etching is a net loss of the metal. Such rates assume an endless supply of gas. Self-limited growth needn't be saturated, since the cycle may clear the residues that stop a reactant by itself. A window is where growth is self-limited, the metal's share of the deposit is within 9 at.% of the film's, the precursor doesn't go on depositing with its residues, and no foreign solid is named. One is named only if it's favoured at the end of every dose (in unlimited growth, of the precursor's), among the elements and the incomplete set of compounds, nearly all binary, that were calculated. The face also has to hold over one atom a nm² of each of its foreign elements, even if only in whole ligands, so a solid may be favoured within a window too. Of several, the one that gains most for each of its atoms is named, though another may be more stable. All four functionals put every checked deposition from a halide, a carbonyl or RuO4 too far uphill, by about half of its enthalpy's mean size, so a lack of growth, or etching, may be false even where they agree.", "doubt": "With no Hubbard U, rev-vdW-DF2 forms CoO from its elements with a static energy of -1.58 eV, 32% less in size than r²SCAN+rVV10's -2.33, so it may miss an oxide. The precursor's carbon has no sink in the model's main runs, so any that stays shuts the face, and limits the growth by assumption. A lack of deposition by the precursor alone, or a window's upper end, is therefore no sign that it's stable. In the other limit, if its carbon can also become graphite with no barrier, which may be too easy, the precursor alone first goes on depositing at 50 °C in rev-vdW-DF2. Only bare C atoms and chains become graphite, so any other fragments can jam the face, and delay that by over 100 K. Near or below the simulated amounts of C*, DFT's layers rebuild the face or react, so their saturation is unsure, and a real face may go on reacting.", "rev-vdW-DF2": {"outcomes": {"50 to 650 °C": "unlimited growth, with solid C favoured"}, "°C": [100, 150, 200, 250, 300, 350, 400], "Co in a cycle": [27, 680, 8700, 37000, 18000, 84000, 150000], "Co from the precursor alone, with no sink for its carbon": [28, 1100, 19000, 160000, 170000, 160000, 160000], "Co from the precursor alone, if its residues can form solids, and its carbon graphite, with no barrier": [28, 1100, 19000, 160000, 170000, 160000, 160000], "still_changing_in_the_last_cycle": "250 to 275 °C", "C left in broken ligands by its first dose": [0, 0, 0, 0, 0, 0, 0]}, "r²SCAN+rVV10": {"outcomes": {"50 to 100 °C": "unlimited growth, with solid C favoured", "125 to 150 °C": "unlimited growth, with solid CoN (which is unstable to its elements at 300 °C, and so stands for an impure film) favoured", "175 to 650 °C": "unlimited growth, with solid C favoured"}, "°C": [100, 150, 200, 250, 300, 350, 400], "Co in a cycle": [7.6, 900, 28000, 96000, 150000, 29000, 140000], "Co from the precursor alone, with no sink for its carbon": [72, 2600, 39000, 170000, 170000, 160000, 160000], "Co from the precursor alone, if its residues can form solids, and its carbon graphite, with no barrier": [72, 2600, 39000, 170000, 170000, 160000, 160000], "still_changing_in_the_last_cycle": "100 °C", "C left in broken ligands by its first dose": [0, 0, 0, 0, 0, 0, 0]}, "optB88-vdW": {"outcomes": {"50 to 650 °C": "unlimited growth, with solid C favoured"}, "°C": [100, 150, 200, 250, 300, 350, 400], "Co in a cycle": [77, 2000, 28000, 160000, 170000, 130000, 160000], "Co from the precursor alone, with no sink for its carbon": [90, 3000, 46000, 190000, 170000, 160000, 160000], "Co from the precursor alone, if its residues can form solids, and its carbon graphite, with no barrier": [90, 3000, 46000, 190000, 170000, 160000, 160000], "still_changing_in_the_last_cycle": "125 to 200 °C", "C left in broken ligands by its first dose": [0, 0, 0, 0, 0, 0, 0]}, "RPBE": {"outcomes": {"50 °C": "unlimited growth", "75 to 300 °C": "unlimited growth, with solid C favoured", "325 to 650 °C": "unlimited growth"}, "°C": [100, 150, 200, 250, 300, 350, 400], "Co in a cycle": [2300, 23000, 110000, 160000, 170000, 160000, 140000], "Co from the precursor alone, with no sink for its carbon": [2300, 23000, 110000, 160000, 170000, 160000, 140000], "Co from the precursor alone, if its residues can form solids, and its carbon graphite, with no barrier": [2300, 23000, 110000, 160000, 170000, 160000, 140000], "C left in broken ligands by its first dose": [0, 0, 0, 0, 0, 0, 0]}, "rev-vdW-DF2, if every adsorbate crowds every other": {"50 to 650 °C": "unlimited growth, with solid C favoured"}}, "one_simulated_cycle": {"about": "Cycle 100 of rev-vdW-DF2's simulation at 50 °C, on each nm². Only the largest amounts are given.", "doses": [{"dose": "Co2(CO)8", "gases_given_off_less_taken_up": {"CO(g)": 1.1, "Co2(CO)8(g)": -0.13}, "left_after_its_purge": {"CO*": 9.4}}, {"dose": "(CH3)2NNH2", "gases_given_off_less_taken_up": {}, "left_after_its_purge": {"CO*": 9.4}}]}, "simulated_window_up_to_400_°C": {"rev-vdW-DF2": "none", "r²SCAN+rVV10": "none", "optB88-vdW": "none", "RPBE": "none", "agreement": "No functional has one.", "rev-vdW-DF2, if every adsorbate crowds every other": "none", "rev-vdW-DF2, if the steps whose tops weren't found have no barrier": "none"}}